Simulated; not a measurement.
{"formula": "ScPSe4", "space_group": "C2/m", "property": "phonon spectrum", "method": {"name": "harmonic phonons by finite displacements in r²SCAN+rVV10", "program": "The DFT code for the forces and phonopy 4.13 for the interpolation, with our own scripts for the force constants and sums", "known_error": "In our tests of r²SCAN on insulators without moments, the highest optical frequency at Γ, without any longitudinal shift, was typically 1.3% from the measured one (91 crystals) and the entropy at 298 K 1.2% (62), with nine in ten within about 6 and 4%, but one soft polar mode was 30% too low."}, "notes": ["The force constants are from frozen waves at 6 distinct wavevectors, on a superlattice that is at least 13 Å across.", "The LO–TO splitting is from Born charges and ε∞ found by perturbation theory with r²SCAN.", "The optical frequencies at Γ are without the shift of the longitudinal modes.", "The sums over the modes are given whether or not the crystal survives to each temperature, and leave out anharmonicity and thermal expansion.", "An instability between the calculated wavevectors could be missed, as could a weak one to a uniform strain.", "The Debye temperature is that of a Debye spectrum with the same mean frequency, and can lie far from the usual one, which rests on the sound waves.", "The dispersion's lines are in the reciprocal axes of the conventional cell, and run from Γ up to the wave that doubles the primitive cell. A point with * is interpolated, which is least sure for the lowest branches, and can make a real mode imaginary. At ζ = 0 the longitudinal modes have their shift for that direction.", "Wavevectors q are in the reciprocal axes of the conventional cell."], "caution": "The crystal's structure or ground state is in some doubt; see the notes after the results.", "structure": {"cell": {"a": 11.754, "b": 7.956, "c": 6.62, "beta": 91.26}, "sites": [["Sc", "4g", 0, 0.2467, 0], ["P", "4i", 0.1996, 0, 0.8262], ["Se", "4i", 0.1424, 0, 0.1448], ["Se", "4i", 0.3922, 0, 0.785], ["Se", "8j", 0.1308, 0.2254, 0.6799]], "relaxed_in": "r²SCAN+rVV10", "starting_structure": "a calculated one from the Open Quantum Materials Database"}, "values": {"has_imaginary_modes": false, "highest_frequency_cm-1": 467, "optical_frequencies_at_gamma_cm-1": [33, 59, 69, 72, 92, 94, 104, 105, 114, 122, 126, 128, 129, 139, 141, 154, 157, 172, 185, 198, 208, 221, 222, 226, 228, 258, 278, 381, 386, 436, 443, 453, 454], "highest_longitudinal_frequency_at_gamma_cm-1": 467, "frequencies_at_zone_boundary_cm-1": {"q = (0, 0, 1/2)": [19, 34, 42, 48, 56, 62, 63, 85, 88, 105, 107, 119, 120, 127, 131, 131, 137, 142, 152, 153, 175, 185, 198, 208, 219, 224, 226, 228, 258, 284, 377, 385, 439, 449, 452, 462], "q = (1/2, 1/2, 1/2)": [31, 40, 46, 57, 62, 65, 76, 77, 90, 97, 113, 116, 122, 123, 126, 129, 150, 151, 155, 159, 169, 178, 211, 213, 221, 221, 230, 234, 256, 280, 378, 386, 436, 441, 451, 464], "q = (1/2, 1/2, 0)": [35, 37, 39, 57, 61, 66, 76, 78, 87, 102, 109, 115, 124, 125, 126, 128, 149, 151, 156, 158, 171, 178, 211, 214, 221, 222, 230, 237, 255, 280, 381, 389, 434, 440, 452, 461], "q = (1, 0, 1/2)": [40, 49, 53, 58, 68, 71, 72, 88, 89, 90, 101, 114, 121, 121, 141, 142, 149, 152, 154, 157, 176, 176, 196, 208, 221, 222, 237, 250, 255, 273, 378, 392, 440, 440, 445, 458], "q = (1, 0, 0)": [42, 46, 58, 58, 60, 66, 68, 85, 86, 91, 106, 116, 117, 122, 141, 145, 152, 153, 154, 156, 173, 176, 197, 208, 221, 225, 237, 250, 254, 278, 376, 405, 440, 441, 442, 450]}, "dispersion_cm-1": {"(ζ, 0, 0)": {"ζ = 0": [0, 0, 0, 33, 59, 69, 72, 92, 94, 105, 106, 115, 122, 126, 129, 129, 139, 141, 155, 157, 172, 185, 198, 208, 222, 222, 228, 251, 258, 289, 386, 405, 436, 443, 453, 454], "ζ = 1/2*": [29, 29, 46, 54, 65, 69, 70, 81, 85, 95, 108, 112, 124, 127, 130, 136, 145, 147, 149, 163, 174, 178, 198, 208, 221, 225, 235, 246, 256, 285, 381, 406, 436, 444, 446, 454], "ζ = 1": [42, 46, 58, 58, 60, 66, 68, 85, 86, 91, 106, 116, 117, 122, 141, 145, 152, 153, 154, 156, 173, 176, 197, 208, 221, 225, 237, 250, 254, 278, 376, 405, 440, 441, 442, 450]}, "(0, ζ, 0)": {"ζ = 0": [0, 0, 0, 33, 59, 69, 72, 92, 94, 104, 105, 114, 122, 128, 128, 129, 139, 141, 154, 157, 172, 185, 198, 221, 222, 226, 228, 240, 258, 278, 381, 386, 436, 443, 454, 467], "ζ = 1/2*": [27, 38, 51, 55, 61, 63, 82, 82, 87, 91, 99, 112, 122, 128, 136, 136, 144, 152, 156, 159, 164, 183, 207, 217, 220, 224, 224, 247, 254, 277, 374, 391, 437, 439, 451, 461], "ζ = 1": [42, 46, 58, 58, 60, 66, 68, 85, 86, 91, 106, 116, 117, 122, 141, 145, 152, 153, 154, 156, 173, 176, 197, 208, 221, 225, 237, 250, 254, 278, 376, 405, 440, 441, 442, 450]}, "(0, 0, ζ)": {"ζ = 0": [0, 0, 0, 33, 59, 69, 72, 92, 94, 104, 105, 115, 122, 126, 129, 129, 139, 141, 154, 157, 172, 185, 198, 208, 221, 222, 226, 228, 258, 285, 381, 386, 436, 447, 453, 454], "ζ = 1/4*": [12, 22, 28, 40, 57, 67, 69, 89, 90, 105, 106, 117, 121, 128, 129, 130, 137, 142, 152, 155, 173, 185, 198, 208, 220, 223, 226, 228, 258, 284, 379, 386, 437, 448, 452, 459], "ζ = 1/2": [19, 34, 42, 48, 56, 62, 63, 85, 88, 105, 107, 119, 120, 127, 131, 131, 137, 142, 152, 153, 175, 185, 198, 208, 219, 224, 226, 228, 258, 284, 377, 385, 439, 449, 452, 462]}}, "density_of_states": {"bin_width_cm-1": 25, "percent_of_modes": [1, 7, 10, 9, 9, 12, 9, 4, 10, 5, 3, 3, 0, 0, 0, 5, 0, 7, 4]}, "mean_frequency_cm-1": 188, "mean_frequency_by_element_cm-1": {"Sc": 207, "P": 363, "Se": 139}, "debye_temperature_of_the_mean_frequency_K": 360, "widest_gap_cm-1": 81, "branch_groups": [{"branches": 22, "range_cm-1": [0, 185], "kinetic_energy_percent": {"Se": 88}}, {"branches": 7, "range_cm-1": [196, 258], "kinetic_energy_percent": {"Sc": 51, "Se": 46}}, {"branches": 1, "range_cm-1": [273, 293], "kinetic_energy_percent": {"Sc": 74, "Se": 23}}, {"branches": 2, "range_cm-1": [374, 406], "kinetic_energy_percent": {"P": 80, "Se": 16}}, {"branches": 4, "range_cm-1": [434, 467], "kinetic_energy_percent": {"P": 79, "Se": 19}}], "zero_point_energy_meV_per_atom": 34.9, "vibrational_free_energy_meV_per_atom": {"50 K": 34, "100 K": 29, "200 K": 9, "298 K": -22, "600 K": -159, "1000 K": -398}, "vibrational_entropy_J_per_K_mol_atoms": {"50 K": 5.1, "100 K": 13.1, "200 K": 25.7, "298 K": 34.4, "600 K": 51.0, "1000 K": 63.6}, "isochoric_heat_capacity_J_per_K_mol_atoms": {"50 K": 8.1, "100 K": 15.1, "200 K": 20.8, "298 K": 22.8, "600 K": 24.4, "1000 K": 24.7}, "isochoric_specific_heat_at_298_K_J_per_g_K": 0.349, "mean_on_site_force_constant_N_per_m": {"Sc": 130, "P": 271, "Se": 124}, "rms_displacement_along_one_axis_at_298_K_Å": {"Sc": 0.119, "P": 0.113, "Se": 0.129}, "rms_displacement_along_one_axis_at_0_K_Å": {"Sc": 0.05, "P": 0.049, "Se": 0.048}, "rms_displacement_by_axis_at_298_K_Å": {"Sc": {"a": 0.104, "b": 0.111, "c": 0.14}, "P": {"a": 0.093, "b": 0.12, "c": 0.122}, "Se": {"a": 0.114, "b": 0.136, "c": 0.135}}}, "ground_state": {"method": "r²SCAN+rVV10", "program": "dft", "energy_above_hull_meV_per_atom": 0, "magnetic_order": "none"}, "notes_on_the_results": {"notes": ["The zone's boundary is listed only where a wave doubles the cell. The softest mode there has 82% of its kinetic energy on Se and 10% on Sc, and moves the atoms mostly along b. Se moves furthest.", "The remaining notes are on the crystal's structure and ground state.", "At its size, the gap in r²SCAN+rVV10 is typically 20 to 40% too narrow, by our tests, and can be under half the real one."]}, "run_times": {"this_property": ["r²SCAN+rVV10 single point (12 atoms, 96 k-points): 28 s on 4 vCPUs (AMD EPYC).", "r²SCAN+rVV10 single point, 91 runs: from 10 s (12 atoms, 96 k-points) to 88 s (24 atoms, 48 k-points) on 16 vCPUs, summing to 49 min.", "r²SCAN DFPT permittivity and Born charges with their ground state (12 atoms, 72 k-points, further k-points of its own for the field's response): 2.6 min on 16 vCPUs (Intel Xeon).", "phonopy, phonon spectrum and thermal properties from given force constants (12 atoms): 3 s on 4 vCPUs (AMD EPYC).", "phonopy, phonon density of states from given force constants (12 atoms): 2 s on 4 vCPUs (AMD EPYC).", "phonopy, phonon dispersion from given force constants (12 atoms): 2 s on 4 vCPUs (AMD EPYC).", "Together these used 14 vCPU-hours."]}}